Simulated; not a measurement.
{"formula": "C5H7ClN2NiO4", "space_group": "Pna2_1", "property": "band gap", "method": {"name": "HSE06, without phonons or spin–orbit coupling", "program": "dft", "known_error": "In our tests on 44 magnetic insulators of 3d metals, HSE06 missed the measured gap, mostly an edge of absorption, by 0.7 eV on average, and was usually too wide."}, "notes": ["The least direct gap is taken within one spin.", "Excitations within a partly filled d shell can absorb light far below this gap.", "Coordinates of k are in the reciprocal axes of the conventional cell.", "The remaining notes are on the crystal's structure and ground state.", "r²SCAN+rVV10 can choose the wrong magnetic order, or give one to a crystal that really has none."], "caution": "The crystal's structure or ground state is in some doubt; see the notes after the results.", "values": {"band_gap_eV": 3.4, "gap_type": "indirect, but nearly direct", "valence_top_at": "zone-boundary point k = (0, 0.5, 0.5)", "conduction_bottom_at": "Γ", "least_direct_gap_eV": 3.41, "least_direct_gap_at": "Γ"}, "structure": {"cell": {"a": 10.628, "b": 11.567, "c": 6.827}, "sites": [["Ni", "4a", 0.2187, 0.1897, -0.0009], ["C", "4a", 0.0645, 0.8244, 0.4447], ["C", "4a", 0.1235, 0.3914, 0.7592], ["C", "4a", 0.1406, 0.4979, 0.6701], ["C", "4a", 0.1508, 0.9956, 0.256], ["C", "4a", 0.1682, 0.8895, 0.345], ["O", "4a", 0.0434, 0.1324, 0.9364], ["O", "4a", 0.0954, 0.731, 0.526], ["O", "4a", 0.0956, 0.7184, 1.0032], ["O", "4a", 0.2337, 0.5902, 0.2494], ["N", "4a", 0.2194, 0.3374, 0.8438], ["N", "4a", 0.2463, 0.0485, 0.1662], ["H", "4a", 0.0215, 0.7105, 0.9203], ["H", "4a", 0.033, 0.3489, 0.7605], ["H", "4a", 0.0597, 0.0371, 0.2548], ["H", "4a", 0.0639, 0.5436, 0.6002], ["H", "4a", 0.1612, 0.7512, 0.9197], ["H", "4a", 0.176, 0.6259, 0.1541], ["H", "4a", 0.214, 0.5081, 0.2587], ["Cl", "4a", 0.1679, 0.3132, 0.2809]], "relaxed_in": "r²SCAN+rVV10", "starting_structure": "a measured one from the Crystallography Open Database"}, "ground_state": {"method": "r²SCAN+rVV10", "program": "dft", "energy_above_hull_meV_per_atom": 172, "band_gap_eV": 1.85, "magnetic_order": "ferrimagnetic", "kind_of_order_is_decided_in_this_method": false}, "notes_on_the_results": {"notes": ["Both edges belong to the majority spin.", "The remaining notes are on the crystal's structure and ground state.", "The magnetic order is undecided, since the lowest states are too close to rank with confidence.", "The gap depends on the order: in r²SCAN+rVV10 and on the same k-points, another state, with opposed spins and no net moment, has a gap that is 0.09 eV wider."]}, "run_times": {"this_property": ["HSE06 single point with band energies (80 atoms, 12 k-points, bands at 7 k-points, spin-polarised): 3.6 min on 32 vCPUs (AMD EPYC)."]}}